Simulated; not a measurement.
{"what": "The least recoil energy that knocks OH off a surface, as in sputtering and in the ion step of plasma atomic layer etching", "surface": "4H-SiC(0001), with one OH on each top Si atom", "kick": "It's given to the group OH, led by its O, along the outward normal. All its atoms get the same velocity, whereas a real collision usually hits one. Of a recoil of the O alone, only 94% would be the motion of the group as a whole, so its threshold could be quite different.", "series": "Other records change the material, its ending, the modifier, its coverage, the kicked atoms or the angle.", "method": "Born–Oppenheimer molecular dynamics in plane-wave PAW DFT, with r²SCAN in VASP, a cutoff of 400 eV and no dipole correction. It has a shifted 2×2 mesh, Gaussian smearing of 0.08 eV, whose free energy it follows, and the PAW files C, H, O and Si.", "search": "The kicked atoms are given one common velocity, and the rest start still, at 0 K. Velocity Verlet moves them on VASP's forces, with no thermostat and a time step that keeps each move under about 0.1 Å. As bonds stretch, the electrons are solved again from spin-polarised starts, and a lower state is taken. A trial near the threshold then goes back to about where that state became the lower. The energy that it still gains is added to the outward motion of the kicked atoms and their ligands. A trial ends once the leading atom has turned back, or has come clear, with whatever it carries, by 2.5 Å more than the covalent radii's sum and at least 4 Å, or by 0.8 Å less once it's over the whole slab and pulled by under 0.2 eV/Å. One that does neither in 1.6 ps or 700 steps, or that nears the slab's next image, counts as not leaving. One that is clear counts as leaving if it has energy to spare. That is its kinetic energy along the normal, less the binding that remains and the numerical drift of the total energy, of which a hot molecule, or one with atoms that weren't kicked, is charged only its rise's share. The binding comes from the slab and the fragment calculated apart, each neutral and as it stands. Kicks are tried until one that takes it off and one that doesn't lie within 6%. That assumes that a stronger kick never does less, which can fail where the atom runs into others or can take them with it. Where that seemed likely, a weaker kick was tried too.", "limits": "This is one site and one direction, and counts only the first flight. What leaves is taken to be neutral, and the electrons stay in their lowest state that was found. Their total spin is free to change, which a real flight may be too quick for, and would then cost more. There are no vibrations, which would spread the threshold, and no spin–orbit coupling, which would lower it for a heavy open-shell atom. It isn't the ion energy at which sputtering begins, since an ion passes on only part of its energy, and that has to be turned outwards.", "check_against_measurements": "Three thresholds in r²SCAN were checked against electron-beam damage. A threshold's largest part is the energy to free an atom, which was checked by 24 elements' cohesive energies, without zero-point or spin–orbit terms. In r²SCAN those are a mean of 0.36 eV (6%) off, and the differences between elements 0.51 eV (25%), of which 94% have the right sign. The three thresholds meet the marks that were set beforehand, and those differences miss theirs, of 20%. Neither check has a surface of this sort, so it's unchecked.", "slab": "C₄₈H₂₄O₁₂Si₄₈, over 98 Å². The slab was cut from the bulk crystal, with 4 bilayers and an H-capped back. The lowest bilayer and its H are held. The best arrangements from annealing with the learned potential PET-MAD-S were at most 0.01 eV lower in DFT. The full, ordered layer is an idealised ending. It ends on a hexagonally stacked bilayer, which is one of this polytype's two sorts of terrace. Its lattice is r²SCAN+rVV10's, from our DFT code. Its free atoms were relaxed in r²SCAN in VASP, to a largest force of 0.02 eV/Å.", "threshold_in_r²SCAN": {"eV": 6.6, "between_eV": [6.594, 6.957], "found": "where the spare energy vanishes, by interpolation", "the_O_leaves_just_above_it_as": "OH", "ratio_to_the_frozen_removal_energy": 1.14}, "the_kicked_atoms": {"about": "In r²SCAN, before the kick. Bonds are judged by distance, up to 1.25 times the covalent radii's sum, but none is counted between a compound's cations, and only one for an H on a non-metal. Bader's charges scatter by about 0.1 e between like atoms, and divide a bond between the host's own atoms unreliably.", "kicked_mass_Da": 17.0, "depth_of_the_O_under_the_highest_atom_Å": 0.41, "bonds_to_the_rest_Å": {"O–Si": [1.66]}, "bonds_within_the_group_Å": {"O–H": [0.97]}, "Bader_charges_e": {"the_kicked_O": -1.47, "the_whole_group": -0.8, "mean_of_the_atoms_that_hold_it": {"Si": 2.86}}, "the_slab's_gap_on_these_k_points_eV": 3.1}, "frozen_removal_energy": {"about": "The energy to take the kicked atoms far away with every atom frozen, theirs and the slab's, as single points on the r²SCAN structure. The slab and the free atoms are each neutral, and each the lowest that a few starting spins led to. The other methods start from r²SCAN's electronic states, and only rVV10 has long-range dispersion. Nothing relaxes, so it's more than a desorption energy.", "eV": {"r²SCAN": 5.79, "r²SCAN+rVV10": 5.91, "PBEsol": 6.08, "RPBE": 5.25, "HSE06": 5.68}, "the_methods": "agree that it costs energy", "spread_eV": 0.83, "spread_%_of_r²SCAN's": 14.4, "moments_in_r²SCAN_μB": {"free OH": 1, "the slab that is left": 1.0}}, "trials_in_r²SCAN": [{"kick_eV": 6.594, "outcome": "OH comes clear, but would fall back", "after_fs": 88, "steps_calculated": 63, "highest_rise_of_the_group's_centre_Å": 3.45, "kinetic_energy_along_the_normal_eV": 0.47, "binding_that_remains_eV": 0.42, "spare_eV": -0.01, "gained_by_changes_of_spin_state_eV": 0.04, "drift_of_the_total_energy_%_of_the_kick": 0.9}, {"kick_eV": 6.957, "outcome": "OH leaves", "after_fs": 69, "steps_calculated": 51, "highest_rise_of_the_group's_centre_Å": 3.28, "kinetic_energy_along_the_normal_eV": 0.91, "binding_that_remains_eV": 0.34, "spare_eV": 0.51, "gained_by_changes_of_spin_state_eV": 0.03, "drift_of_the_total_energy_%_of_the_kick": 0.9}, {"kick_eV": 8.402, "outcome": "OH leaves", "after_fs": 51, "steps_calculated": 41, "highest_rise_of_the_group's_centre_Å": 3.31, "kinetic_energy_along_the_normal_eV": 2.43, "binding_that_remains_eV": 0.16, "spare_eV": 2.21, "gained_by_changes_of_spin_state_eV": 0.02, "drift_of_the_total_energy_%_of_the_kick": 0.8}], "the_slowest_flight_that_left": {"about": "In r²SCAN, after the kick of 6.957 eV. The rise, the kinetic energy and the pull are along the normal, for the centre of mass of the kicked atoms with any ligands that hung on them, less any that have broken away. Their moment is that within the PAW spheres, which hold only part of it.", "columns": ["fs", "rise_Å", "kinetic_energy_eV", "the_cell's_potential_energy_eV", "pull_back_eV_per_Å", "moment_μB"], "rows": [[6.34, 0.53, 5.21, 1.71, 4.22, 0.0], [13.87, 1.05, 3.32, 3.4, 3.04, 0.0], [22.73, 1.53, 2.12, 4.63, 1.73, 0.38], [33.23, 2.0, 1.51, 5.36, 0.98, 0.54], [46.73, 2.52, 1.14, 5.53, 0.49, 0.64], [61.73, 3.04, 0.97, 5.69, 0.28, 0.64]], "hardest_pull_eV_per_Å": 4.24, "at_a_rise_of_Å": 0.44, "as_OH_comes_clear": {"angle_from_the_normal_deg": 12, "kinetic_energy_of_its_sideways_motion_eV": 0.04, "kinetic_energy_of_its_rotation_and_vibration_eV": 0.01, "kinetic_energy_of_the_slab_eV": 0.29, "largest_move_of_an_atom_of_the_slab_Å": 0.39}}, "tests_of_the_method": {"The frozen removal energy in r²SCAN on a Γ-centred 3×3 mesh": {"eV": 5.79, "difference_eV": 0.0, "difference_%": 0.0}}, "structure": {"about": "In Å, with atoms counted from 0.", "cell": [[10.652, 0.0, 0.0], [-5.326, 9.225, 0.0], [0.0, 0.0, 25.3]], "symbols": ["C", "C", "C", "C", "C", "C", "C", "C", "C", "C", "C", "C", "Si", "Si", "Si", "Si", "Si", "Si", "Si", "Si", "Si", "Si", "Si", "Si", "C", "C", "C", "C", "C", "C", "C", "C", "C", "C", "C", "C", "Si", "Si", "Si", "Si", "Si", "Si", "Si", "Si", "Si", "Si", "Si", "Si", "C", "C", "C", "C", "C", "C", "C", "C", "C", "C", "C", "C", "Si", "Si", "Si", "Si", "Si", "Si", "Si", "Si", "Si", "Si", "Si", "Si", "C", "C", "C", "C", "C", "C", "C", "C", "C", "C", "C", "C", "Si", "Si", "Si", "Si", "Si", "Si", "Si", "Si", "Si", "Si", "Si", "Si", "H", "H", "H", "H", "H", "H", "H", "H", "H", "H", "H", "H", "O", "H", "O", "H", "O", "H", "O", "H", "O", "H", "O", "H", "O", "H", "O", "H", "O", "H", "O", "H", "O", "H", "O", "H"], "positions": [[-2.663, 4.612, 3.098], [-2.663, 7.687, 3.098], [0.0, 0.0, 3.098], [0.0, 3.075, 3.098], [0.0, 6.15, 3.098], [2.663, 1.537, 3.098], [2.663, 4.612, 3.098], [2.663, 7.687, 3.098], [5.326, 0.0, 3.098], [5.326, 3.075, 3.098], [5.326, 6.15, 3.098], [7.989, 1.537, 3.098], [-1.775, 6.15, 3.729], [3.551, 0.0, 3.729], [0.888, 1.537, 3.729], [0.888, 4.612, 3.729], [0.888, 7.687, 3.729], [3.551, 3.075, 3.729], [3.551, 6.15, 3.729], [8.876, 0.0, 3.729], [6.214, 1.537, 3.729], [6.214, 4.612, 3.729], [-4.438, 7.687, 3.729], [-1.775, 3.075, 3.729], [-1.775, 6.151, 5.617], [3.551, 0.001, 5.617], [0.888, 1.536, 5.617], [0.888, 4.611, 5.617], [0.888, 7.686, 5.617], [3.551, 3.076, 5.617], [3.551, 6.151, 5.617], [8.877, 0.001, 5.617], [6.214, 1.536, 5.617], [6.214, 4.611, 5.617], [-4.438, 7.686, 5.617], [-1.775, 3.076, 5.617], [-2.662, 4.614, 6.245], [-2.662, 7.689, 6.245], [-5.325, 9.223, 6.245], [0.0, 3.073, 6.245], [0.001, 6.148, 6.245], [2.663, 1.539, 6.245], [2.664, 4.614, 6.245], [2.663, 7.689, 6.245], [0.001, 9.223, 6.245], [5.326, 3.073, 6.245], [5.326, 6.148, 6.245], [7.989, 1.539, 6.245], [-2.662, 4.616, 8.129], [-2.662, 7.691, 8.129], [5.327, 9.22, 8.129], [0.001, 3.07, 8.129], [0.001, 6.145, 8.129], [2.664, 1.541, 8.129], [2.664, 4.616, 8.129], [2.664, 7.691, 8.129], [0.001, 9.22, 8.129], [5.327, 3.07, 8.129], [5.327, 6.145, 8.129], [7.99, 1.541, 8.129], [-0.887, 4.606, 8.763], [-0.887, 7.681, 8.763], [1.776, 0.006, 8.763], [1.776, 3.08, 8.763], [1.776, 6.155, 8.763], [4.439, 1.531, 8.763], [4.439, 4.606, 8.763], [4.439, 7.681, 8.763], [7.102, 0.006, 8.763], [7.102, 3.08, 8.763], [-3.55, 6.155, 8.763], [9.765, 1.531, 8.763], [-0.88, 4.596, 10.655], [-0.88, 7.671, 10.655], [1.782, 0.016, 10.656], [1.783, 3.091, 10.655], [1.782, 6.166, 10.655], [4.446, 1.521, 10.656], [4.446, 4.596, 10.656], [4.446, 7.671, 10.656], [7.108, 0.016, 10.655], [7.108, 3.091, 10.656], [-3.543, 6.166, 10.656], [9.771, 1.521, 10.655], [-2.648, 4.631, 11.263], [-2.648, 7.706, 11.263], [-5.311, 9.205, 11.263], [0.015, 3.055, 11.263], [0.015, 6.13, 11.263], [2.678, 1.557, 11.263], [2.677, 4.631, 11.263], [2.677, 7.706, 11.263], [0.015, 9.205, 11.263], [5.341, 3.055, 11.263], [5.34, 6.13, 11.263], [8.003, 1.556, 11.263], [-2.663, 4.613, 2.0], [-2.663, 7.688, 2.0], [0.0, 0.0, 2.0], [0.0, 3.075, 2.0], [0.0, 6.15, 2.0], [2.663, 1.538, 2.0], [2.663, 4.613, 2.0], [2.663, 7.688, 2.0], [5.326, 0.0, 2.0], [5.326, 3.075, 2.0], [5.326, 6.15, 2.0], [7.989, 1.538, 2.0], [-2.547, 4.709, 12.914], [7.302, 5.073, 13.327], [-2.546, 7.785, 12.914], [-3.347, 8.152, 13.326], [-5.211, 9.128, 12.914], [4.64, 8.762, 13.326], [0.116, 2.978, 12.914], [-0.686, 2.61, 13.325], [0.116, 6.052, 12.914], [-0.686, 5.686, 13.326], [2.779, 1.636, 12.914], [1.978, 2.006, 13.325], [2.778, 4.709, 12.914], [1.976, 5.077, 13.325], [2.778, 7.784, 12.914], [1.976, 8.151, 13.325], [0.116, 9.127, 12.914], [-0.685, 8.758, 13.325], [5.442, 2.976, 12.914], [4.642, 2.607, 13.326], [5.442, 6.053, 12.914], [4.639, 5.688, 13.326], [8.105, 1.634, 12.914], [7.303, 2.001, 13.326]], "held_atoms": [0, 1, 2, 3, 4, 5, 6, 7, 8, 9, 10, 11, 12, 13, 14, 15, 16, 17, 18, 19, 20, 21, 22, 23, 96, 97, 98, 99, 100, 101, 102, 103, 104, 105, 106, 107], "kicked_atoms": [108, 109], "direction_of_the_kick": [0, 0, 1], "moves_of_over_0.2_Å_by_the_end_of_the_trial_at_6.957_eV": {"O 108": [0.35, -0.1, 3.31], "H 109": [0.36, 0.1, 2.94], "H 115": [0.21, -0.18, 0.1], "H 117": [0.11, 0.2, 0.26], "H 131": [0.03, -0.34, 0.19]}}, "run_times": ["r²SCAN relaxation in VASP (132 atoms): 755 s on 32 vCPUs (Intel Xeon).", "single point in VASP (r²SCAN), 7 runs (130 to 132 atoms): 136 to 720 s each on 32 vCPUs (AMD EPYC, Intel Xeon).", "single points of a free atom or molecule in VASP, in several spin states (r²SCAN), 4 runs (2 atoms): 39 to 133 s each on 16 vCPUs (AMD EPYC, Intel Xeon).", "a leg of a r²SCAN trajectory in VASP, 8 runs (132 atoms): 862 to 5,144 s each on 32 vCPUs (AMD EPYC, Intel Xeon).", "single points in VASP (r²SCAN, r²SCAN+rVV10, PBEsol, RPBE), 2 runs (130 to 132 atoms): 314 to 453 s each on 32 vCPUs (AMD EPYC, Intel Xeon).", "single points of a free atom or molecule in VASP, in several spin states (r²SCAN, r²SCAN+rVV10, PBEsol, RPBE) (2 atoms): 74 s on 16 vCPUs (Intel Xeon).", "r²SCAN single point in VASP, with Bader's charges by critic2 (132 atoms): 151 s on 32 vCPUs (AMD EPYC).", "single points in VASP (r²SCAN, HSE06), 2 runs (130 to 132 atoms): 1,801 to 2,828 s each on 32 vCPUs (AMD EPYC).", "single points of a free atom or molecule in VASP, in several spin states (r²SCAN, HSE06) (2 atoms): 53 s on 16 vCPUs (Intel Xeon)."]}